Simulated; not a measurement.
{"material": "amorphous Si₇₇B₂₃ oxynitride with 50% N", "family": "silicate glasses and oxynitrides", "design": {"base": "Si", "second": "B", "second_percent": 23, "third": null, "third_percent": 0, "fourth": null, "fourth_percent": 0, "nitrogen": 50}, "nominal_atomic_percent": {"B": 9.17, "N": 30.06, "O": 30.06, "Si": 30.7}, "method": "One cell of this glass, which learned potentials quenched from the melt and DFT then relaxed. One cell's values scatter about the glass's. Springs kept the hot anions from pairing. So fast a quench leaves more disorder than a real glass has, and the composition may really crystallise or unmix. VASP then calculated the cells in r²SCAN+rVV10 at one k-point, without spin. A learned potential proposes how the ions follow a strain or a field, and directions in which it slides are pinned. That can leave one cell's modulus a fifth too high. The moduli are Voigt's averages, an upper bound. Neighbours are counted within 1.32 times the cation's usual distance to its three nearest anions, and their means are over the cations. The mean bond length averages each kind of bond's median. The formation energy is from the elements' crystals and molecules, with no correction. The electrons' responses are plain r²SCAN's. The spectrum is of independent electrons on a finer mesh, with the empty bands raised by HSE06's shift. Tauc's line is fitted where α is 30,000 to 200,000 per cm, and no gap is given where it ends well below the cells' lowest transitions. The index is at 633 nm, from ε∞ in a finite field, with that spectrum's dispersion.", "check_against_measurements": {"summary": "Against measurements on dense films and bulk glasses of oxides and oxynitrides, this method's mean error, and its root-mean-square error in a change, were: density 1% low and 5% (45 cases); Young's modulus 18% low and 21% (29 cases); index 1% high and 3% (34 cases); dielectric constant κ 3% low and 37% (76 cases); Tauc gap 13% low and 23% (31 cases, and 1 with no value). Over amorphous materials of all sorts, they were 1% high and 2% for 50 bond lengths, and 1% high and 13% for 53 coordination numbers. No formation energy or thermal conductivity was compared.", "properties": {"density": {"bar": "met", "least_change_taken_as_resolved": "12%"}, "Young's modulus": {"bar": "missed, with an error in a change of 21% (23% among films), against a bar of 11% and 64% for predicting no change", "least_change_taken_as_resolved": "26%"}, "refractive index": {"bar": "missed, with an error in a change of 4.1% among films, against a bar of 3.5% and 19% for predicting no change", "least_change_taken_as_resolved": "7%"}, "dielectric constant κ": {"bar": "missed, with an error in a change of 37% (45% among films), against a bar of 15% and 90% for predicting no change", "least_change_taken_as_resolved": "57%"}, "Tauc gap": {"bar": "missed, with an error in a change of 23%, against a bar of 9% and 39% for predicting no change", "least_change_taken_as_resolved": "26%"}, "mean bond length": {"bar": "missed, with an error in a change of 2.7% among films, against a bar of 2% and 22% for predicting no change", "least_change_taken_as_resolved": "4%"}, "mean coordination number": {"bar": "missed, with an error in a change of 13% (15% among films), against a bar of 10% and 69% for predicting no change", "least_change_taken_as_resolved": "17%"}}}, "caution": "Some of these results are doubtful; see the notes after them.", "atoms_in_the_cell": {"B": 9, "N": 31, "O": 31, "Si": 32}, "density_g_per_cm3": 2.611, "youngs_modulus_gpa": 132.059, "mean_coordination": 3.732, "mean_bond_length_angstrom": 1.647, "formation_energy_ev_per_atom": -1.799, "bulk_modulus_gpa": 88.918, "shear_modulus_gpa": 52.719, "failures": [], "structure_from_the_learned_potential": {"cubic_cell_side_angstrom": 10.676, "positions_angstrom": {"B": [[2.816, 5.137, 10.525], [4.894, 9.851, 4.679], [4.889, 3.053, 6.211], [8.878, 8.45, 1.298], [3.379, 7.895, 3.915], [7.092, 5.928, 5.379], [2.366, 6.617, 6.074], [0.054, 9.675, 4.278], [7.772, 6.419, 1.773]], "N": [[2.977, 5.294, 6.107], [8.958, 1.198, 9.79], [3.02, 10.247, 9.481], [7.355, 4.774, 4.564], [0.043, 5.966, 9.284], [6.766, 8.154, 7.698], [10.19, 6.612, 4.427], [2.03, 4.052, 3.647], [4.808, 3.859, 7.392], [0.23, 10.547, 0.668], [0.724, 3.28, 8.04], [3.01, 1.82, 7.894], [10.107, 7.834, 0.78], [3.795, 2.81, 5.332], [6.519, 5.679, 1.926], [1.131, 2.079, 5.569], [2.875, 4.511, 9.203], [8.812, 1.365, 1.815], [8.186, 7.651, 2.361], [6.25, 2.636, 6.06], [3.779, 9.284, 3.985], [0.513, 0.451, 8.004], [2.164, 8.61, 0.987], [1.162, 2.163, 2.393], [0.82, 8.672, 9.235], [8.641, 5.594, 0.876], [7.288, 3.434, 2.583], [9.818, 7.661, 7.247], [2.589, 7.635, 5.114], [9.573, 9.398, 3.744], [1.806, 2.196, 10.467]], "O": [[9.892, 3.346, 4.108], [5.263, 10.641, 8.062], [2.246, 9.266, 7.061], [5.239, 9.152, 5.843], [8.7, 9.76, 8.381], [1.175, 9.987, 4.752], [8.406, 7.3, 9.535], [6.982, 5.24, 7.754], [7.73, 1.768, 4.203], [7.101, 2.56, 8.421], [4.566, 8.622, 0.704], [4.735, 1.585, 10.103], [4.564, 6.43, 8.065], [3.504, 6.29, 0.139], [3.452, 0.352, 1.335], [8.034, 6.768, 5.786], [3.874, 2.905, 1.733], [8.383, 9.595, 0.795], [3.26, 0.28, 5.724], [9.323, 1.651, 7.103], [1.65, 6.775, 7.27], [5.618, 0.351, 4.405], [5.82, 6.27, 5.756], [2.09, 4.64, 0.929], [4.657, 4.716, 3.789], [5.923, 1.247, 1.778], [3.546, 7.069, 2.807], [9.876, 5.037, 6.781], [7.202, 3.274, 0.067], [7.218, 0.022, 6.409], [9.127, 3.943, 9.208]], "Si": [[9.364, 7.755, 3.618], [4.497, 1.574, 1.046], [0.673, 8.888, 0.271], [0.504, 7.325, 8.254], [9.556, 6.535, 10.432], [0.818, 2.837, 4.006], [7.352, 1.683, 2.368], [8.437, 8.181, 8.166], [0.284, 1.926, 7.065], [8.191, 2.689, 9.58], [2.78, 1.73, 6.13], [1.681, 9.916, 8.41], [2.615, 9.414, 5.442], [2.33, 3.46, 2.015], [3.463, 7.484, 1.237], [3.354, 9.689, 0.386], [6.16, 4.726, 3.3], [7.459, 4.42, 1.128], [6.127, 9.655, 7.092], [3.676, 5.072, 7.736], [4.064, 0.768, 8.828], [6.468, 3.683, 7.498], [1.128, 1.299, 0.931], [9.207, 0.341, 0.614], [6.672, 1.142, 5.373], [10.325, 4.569, 8.304], [9.491, 0.471, 8.313], [8.304, 3.437, 4.045], [9.648, 6.481, 5.994], [2.109, 2.92, 9.008], [3.32, 4.334, 4.723], [6.019, 6.61, 7.377]]}}, "structure_relaxed_by_dft": {"cubic_cell_side_angstrom": 10.699, "positions_angstrom": {"B": [[2.818, 5.148, 10.555], [4.897, 9.89, 4.703], [4.892, 3.074, 6.237], [8.9, 8.466, 1.315], [3.393, 7.922, 3.928], [7.105, 5.938, 5.394], [2.369, 6.637, 6.079], [0.166, 9.668, 4.163], [7.765, 6.431, 1.762]], "N": [[2.987, 5.319, 6.115], [8.954, 1.195, 9.812], [3.02, 10.278, 9.5], [7.362, 4.784, 4.577], [0.045, 5.974, 9.298], [6.786, 8.184, 7.712], [10.211, 6.593, 4.444], [2.04, 4.039, 3.661], [4.808, 3.888, 7.414], [0.211, 10.574, 0.647], [0.729, 3.292, 8.054], [3.016, 1.836, 7.927], [10.124, 7.843, 0.776], [3.8, 2.82, 5.364], [6.52, 5.668, 1.914], [1.136, 2.08, 5.587], [2.878, 4.528, 9.233], [8.828, 1.348, 1.83], [8.2, 7.641, 2.37], [6.255, 2.65, 6.088], [3.796, 9.308, 4.006], [0.505, 0.451, 8.03], [2.158, 8.634, 0.987], [1.147, 2.174, 2.396], [0.825, 8.686, 9.257], [8.64, 5.612, 0.85], [7.319, 3.435, 2.588], [9.847, 7.673, 7.254], [2.592, 7.661, 5.127], [9.768, 9.341, 3.538], [1.784, 2.219, 10.5]], "O": [[9.91, 3.338, 4.132], [5.277, 10.684, 8.089], [2.245, 9.296, 7.081], [5.244, 9.191, 5.872], [8.732, 9.781, 8.397], [1.206, 10.034, 4.768], [8.438, 7.316, 9.536], [6.982, 5.264, 7.786], [7.746, 1.78, 4.225], [7.102, 2.58, 8.445], [4.565, 8.639, 0.705], [4.735, 1.588, 10.142], [4.568, 6.464, 8.077], [3.504, 6.304, 0.151], [3.468, 0.339, 1.338], [8.052, 6.767, 5.82], [3.873, 2.898, 1.745], [8.393, 9.601, 0.783], [3.282, 0.283, 5.758], [9.341, 1.661, 7.125], [1.666, 6.789, 7.295], [5.63, 0.366, 4.431], [5.831, 6.301, 5.769], [2.096, 4.65, 0.943], [4.668, 4.7, 3.798], [5.929, 1.254, 1.809], [3.554, 7.093, 2.811], [9.88, 5.041, 6.806], [7.223, 3.273, 0.078], [7.239, 0.031, 6.426], [9.148, 3.939, 9.228]], "Si": [[9.44, 7.717, 3.56], [4.506, 1.567, 1.066], [0.659, 8.906, 0.27], [0.508, 7.339, 8.27], [9.576, 6.545, 10.445], [0.817, 2.837, 4.022], [7.368, 1.688, 2.376], [8.464, 8.2, 8.169], [0.285, 1.93, 7.085], [8.199, 2.692, 9.598], [2.788, 1.737, 6.156], [1.676, 9.935, 8.434], [2.633, 9.437, 5.467], [2.329, 3.46, 2.019], [3.457, 7.506, 1.241], [3.354, 9.709, 0.38], [6.17, 4.734, 3.307], [7.488, 4.424, 1.133], [6.142, 9.689, 7.12], [3.671, 5.103, 7.757], [4.066, 0.78, 8.855], [6.462, 3.704, 7.525], [1.082, 1.317, 0.928], [9.201, 0.328, 0.613], [6.682, 1.162, 5.398], [10.343, 4.577, 8.325], [9.507, 0.479, 8.337], [8.319, 3.45, 4.065], [9.663, 6.486, 6.009], [2.105, 2.937, 9.034], [3.326, 4.336, 4.738], [6.03, 6.64, 7.392]]}}, "notes_on_the_results": {"known_limit": "Over the 6 cells of amorphous Si₇₇B₂₃ oxynitride with 50% N, 8 of the 56 B atoms have only two neighbours. The learned potential's fast quench often leaves such atoms, so boron's coordination here, and the properties that depend on it, needn't be a real glass's."}, "run_times": ["melt and quench on the learned potential PET-MAD-S 1.6, 6 runs (98 to 103 atoms): 6,803 to 7,421 s each on 4 vCPUs (AMD EPYC).", "r²SCAN+rVV10 relaxation in VASP, 6 runs (98 to 103 atoms): 209 to 447 s each on 16 vCPUs (AMD EPYC, Intel Xeon).", "r²SCAN response to a field in VASP, 4 runs (98 to 103 atoms): 685 to 1,490 s each on 16 vCPUs (AMD EPYC, Intel Xeon).", "r²SCAN+rVV10 force constants in VASP, 4 runs (98 to 103 atoms): 394 to 706 s each on 16 vCPUs (AMD EPYC, Intel Xeon).", "r²SCAN+rVV10 elastic constants in VASP, 6 runs (98 to 103 atoms): 473 to 1,357 s each on 16 vCPUs (AMD EPYC, Intel Xeon).", "HSE06 levels in VASP, 4 runs (98 to 103 atoms): 75 to 123 s each on 16 vCPUs (AMD EPYC, Intel Xeon).", "r²SCAN optical spectrum in VASP, 4 runs (98 to 103 atoms): 308 to 518 s each on 16 vCPUs (Intel Xeon)."]}